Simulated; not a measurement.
{"formula": "Sr(BH4)2", "space_group": "Pbcn", "property": "Seebeck coefficient against doping and temperature", "of": {"carriers": "holes"}, "method": {"name": "Boltzmann equation at a constant relaxation time, on r²SCAN's bands with spin–orbit coupling", "program": "The DFT code and BoltzTraP2 26.3.1", "known_error": "In our only tests with gaps over 1 eV in r²SCAN, on three oxides and TiCoSb, whose gaps reach 2.2 eV, it fell short of all 14 measured coefficients, typically by a third. Our checks add no k-points between the lines that a note describes, so a value can occasionally be off by several times what they show, above all where many bands cross near an edge, as in a supercell."}, "notes": ["Each mass is that of one parabolic band with as many holes and the same conductivity or Seebeck coefficient.", "The values without an axis are for grains of all orientations side by side.", "While one sign of carrier conducts, the coefficient depends on how the relaxation time changes with energy, and not on its length. The second set of values has scattering in proportion to the density of states, which in doped crystals missed measurements by more, nearly always falling short, and sometimes had the wrong sign.", "Doping only moves the Fermi level in the static crystal's bands, which is crude at 10²¹ per cm³. Phonon drag and polarons are left out, and whether the crystal can be so doped or so heated isn't calculated.", "The remaining notes are on the crystal's structure and ground state.", "The gap in r²SCAN is typically 20 to 30% too narrow, by our tests."], "caution": "Some of these results are doubtful; see the notes after them.", "structure": {"cell": {"a": 6.759, "b": 8.523, "c": 7.744}, "sites": [["Sr", "4c", 0, 0.1335, 0.25], ["B", "8d", 0.2105, 0.1529, 0.5765], ["H", "8d", 0.0358, 0.1166, 0.5823], ["H", "8d", 0.2068, 0.3934, 0.2072], ["H", "8d", 0.2079, 0.4044, 0.9513], ["H", "8d", 0.2095, 0.2956, 0.5654]], "relaxed_in": "r²SCAN", "starting_structure": "a calculated one from the Materials Cloud three-dimensional crystals database, as copied in the data set Massive Atomic Diversity"}, "values": {"net_doping_per_cm3": [1e+18, 1e+19, 1e+20, 1e+21], "seebeck_coefficient_microvolt_per_K": {"300 K": [559, 364, 189, 91], "600 K": [698, 501, 309, 145], "900 K": [766, 568, 372, 187]}, "seebeck_coefficient_with_scattering_by_density_of_states_microvolt_per_K": {"300 K": [477, 281, 101, 14], "600 K": [592, 395, 202, 52], "900 K": [668, 470, 274, 97]}, "seebeck_coefficient_by_axis_microvolt_per_K": {"a": {"300 K": [540, 344, 168, 89], "600 K": [682, 484, 294, 140], "900 K": [756, 558, 362, 182]}, "b": {"300 K": [566, 370, 195, 84], "600 K": [697, 499, 306, 138], "900 K": [765, 567, 370, 186]}, "c": {"300 K": [570, 374, 200, 99], "600 K": [711, 514, 321, 154], "900 K": [774, 575, 378, 191]}}, "conductivity_over_relaxation_time_1e18_per_ohm_m_s": {"300 K": [0.015, 0.15, 1.3, 9.1], "600 K": [0.0098, 0.097, 0.94, 7.4], "900 K": [0.0068, 0.067, 0.66, 5.6]}, "conductivity_over_relaxation_time_by_axis_1e18_per_ohm_m_s": {"a": {"300 K": [0.014, 0.14, 1.1, 6.1], "600 K": [0.0076, 0.076, 0.71, 5.2], "900 K": [0.0049, 0.049, 0.48, 4.0]}, "b": {"300 K": [0.016, 0.15, 1.4, 10], "600 K": [0.01, 0.1, 0.99, 7.7], "900 K": [0.0071, 0.071, 0.69, 5.9]}, "c": {"300 K": [0.016, 0.16, 1.5, 11], "600 K": [0.011, 0.11, 1.1, 9.2], "900 K": [0.0082, 0.082, 0.81, 7.1]}}, "fermi_level_below_the_valence_band_top_eV": {"300 K": [-0.1, -0.04, 0.03, 0.14], "600 K": [-0.28, -0.16, -0.04, 0.1], "900 K": [-0.5, -0.32, -0.14, 0.05]}, "conductivity_mass_in_electron_masses": {"300 K": [1.9, 1.9, 2.1, 3.1], "600 K": [2.9, 2.9, 3.0, 3.8], "900 K": [4.2, 4.2, 4.3, 5.0]}, "seebeck_mass_in_electron_masses": {"300 K": [1.7, 1.7, 1.9, 3.2], "600 K": [2.4, 2.5, 2.5, 2.9], "900 K": [2.8, 2.8, 2.8, 2.9]}, "highest_power_factor_over_relaxation_time_1e10_W_per_m_K2_s": {"300 K": 7.5, "600 K": 16, "900 K": 20}, "doping_at_that_power_factor_per_cm3": {"300 K": 9e+20, "600 K": 8e+20, "900 K": 1e+21}, "seebeck_coefficient_at_that_power_factor_microvolt_per_K": {"300 K": 94, "600 K": 158, "900 K": 187}, "with_a_coefficient_of_at_least_100_microvolt_per_K": {"highest_power_factor_over_relaxation_time_1e10_W_per_m_K2_s": {"300 K": 7.4}, "doping_at_that_power_factor_per_cm3": {"300 K": 8e+20}, "seebeck_coefficient_at_that_power_factor_microvolt_per_K": {"300 K": 101}}, "gap_of_these_bands_eV": 6.31}, "ground_state": {"method": "r²SCAN", "program": "dft", "energy_above_hull_meV_per_atom": 0, "magnetic_order": "none"}, "notes_on_the_results": {"notes": ["The bands have a gap of 6.31 eV, against a gap of 6.31 eV without spin–orbit coupling.", "Within 0.3 eV of their top, the valence bands have maxima at Γ (one valley), at the zone-boundary point k = (0.5, 0.5, 0) (one valley, 0.12 eV lower), at Γ (one valley, 0.22 eV lower) and at Γ (one valley, 0.26 eV lower). Here k is in the reciprocal axes of the conventional cell. Valleys with a barrier of under 15 meV between them count as one. Where two bands cross, the interpolation can make the crossing look like a valley.", "The sums count the calculated bands' states within 1.2 eV of the band edges, with BoltzTraP2's limit on the Fermi function's argument (fd._FD_XMAX) set to 60. For the second set, our script finds the mean squared velocity at each energy in bins of 0.005 meV, on up to eight randomly shifted k-meshes.", "BoltzTraP2 interpolated the bands from 427 k-points that symmetry leaves distinct, and misses further points near the edges by about 2 meV. The crystal's lattice planes lie up to 8.5 Å apart, so each k-point near a band edge was put on a line of 12 across the zone, at right angles to those planes. As a check, the sums were repeated with lines of half as many, and with a Fourier series that is smoother from one line to the next, each time with other random shifts. That changes the given tables of Seebeck coefficients and conductivities by 2% or less, with a coefficient's size taken as at least 86 μV/K and at most 500.", "The highest power factor is sought among the dopings of 10¹⁷ to 10²¹ per cm³ that give the coefficient the carriers' own sign, and leave the Fermi level within 0.5 eV of the gap. At 900 K it is still rising at one of those limits. At 300 K its coefficient is under 100 μV/K in size, so the carriers' own conduction of heat would leave a poor thermoelectric."]}, "run_times": {"this_property": ["r²SCAN+SOC single point with band energies, 4 runs (44 atoms, 24 k-points): from 24 s (bands at 26 k-points) to 59 s (bands at 118 k-points) on 16 vCPUs (Intel Xeon), summing to 2.8 min.", "r²SCAN+SOC single point with band energies, 2 runs (44 atoms, 24 k-points, bands at 130 k-points): 79 to 89 s each on 16 vCPUs (Intel Xeon).", "BoltzTraP2, band interpolation and Boltzmann transport, 3 runs (44 atoms, 25 bands): from 29 s to 54 s (both of those: 427 irreducible k-points) on 4 vCPUs, summing to 2.2 min.", "BoltzTraP2, band interpolation and search for valleys (44 atoms, 25 bands, 173 irreducible k-points): 6 s on 4 vCPUs (Intel Xeon).", "Together these used 98 vCPU-minutes."]}}